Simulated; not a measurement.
{"subject": "Diffusion of one Mo adatom on W(110), with half a layer of O in threefold hollows (2×1)", "series": ["Adatoms on W(110), with half a layer of O in threefold hollows (2×1), in which the adatom changes"], "substrate": "The cell has W₆₄O₈ and one adatom, in 10.95 × 10.95 Å at 109°, and is 23.4 Å high. The slab was cut from the bulk crystal, with 4 atomic layers. The lowest 2 are held at the bulk's places. Its lattice constants are r²SCAN+rVV10's. The clean slab was relaxed in each semilocal method, also from one random shake, which found nothing lower by over 0.02 eV.", "method": {"r²SCAN+rVV10": "Plane-wave PAW in the DFT code, with a cutoff of 570 eV (the middle of a smooth one), 3 × 3 k-points centred on Γ, Gaussian smearing of 0.15 eV extrapolated to zero, and a dipole correction. Spin is collinear, with a free moment. Each site and saddle is converged to 0.03 eV/Å on DFT's own forces, and each saddle's DFT curvature along its path is negative or nearly zero, unless a doubt says otherwise. Forces had an SCF tolerance of 1e-6 eV an atom, which is looser than the default. Each energy had the default, and the program's search for lower electronic states.", "rev-vdW-DF2": "Converged in the same way in the same cell, with a cutoff of 510 eV. r²SCAN+rVV10's points didn't give its barriers, so it had a search of its own, from those paths.", "RPBE": "Converged in the same way in the same cell, with a cutoff of 510 eV. r²SCAN+rVV10's points didn't give its barriers, so it had a search of its own, from those paths.", "search": "The learned potential PET-MAD-S v1.6.0 and then PET-OMAD-S v1.0.0, corrected to this case's 53 r²SCAN+rVV10 points, proposed the structures. From 17 unlike places it found 4 sites and traced 13 paths between sites. Exchange with the surface's atoms isn't covered. Every energy here is DFT's, but which sites a saddle joins, and the stability of each point in other directions, rest on that corrected potential.", "left_out": "The energies have no zero-point or thermal part, and no spin–orbit coupling. The cell is neutral, and the surface has no defects but those named."}, "known_errors": ["Against 87 measured barriers on flat faces, mostly of metals, r²SCAN+rVV10's median error is 26% (0.08 eV), more often too high than too low, which misses our mark of 20%. Between cases that share an adatom or a substrate and differ by over 0.1 eV, it has the right order in 169 of 186 pairs, with a mean error of 47% of the mean difference. The measurements have errors too, and those of different laboratories sometimes differ severalfold. Only 9 of them aren't on metals (Ge(001), Si(001), TiO2(110), graphene), and there the median error is 31% (0.09 eV), or 26% in PBEsol.", "Against 26 measured adsorption energies of metal atoms, nearly all on metals, r²SCAN+rVV10's median error is 26% (0.53 eV; always guessing the measured median gives 15%), and it binds too strongly in 21. That misses our mark of 10%.", "A harder search from other starts, begun on another potential, was made for 19 random cases of this sort (4 slower ones, on the less symmetric faces above all, had not ended, and may do worse). It changed 1 of 18 barriers by over 0.03 eV (+0.12 eV), and 3 more had a value in only one of the searches. Rearranged structures are only met by chance, and it met one over 0.1 eV below the usual search's lowest in 4 of those cases. In one its lowest site was 0.1 eV (3%) lower.", "Thicker or wider slabs of this sort weren't tried with an adatom."], "meanings": "An adsorption energy is from the clean slab and the free atom, and is negative where the atom binds. A barrier for hopping is the highest saddle on the lowest route that was found from the adatom's lowest site to a copy of it, less that site's energy. A structure counts as rearranged, and not as a site, if an atom of the slab has left its place, or if the adatom lies over 2 Å below where it would touch the slab from above (by covalent radii).", "doubts": ["Some of these results are doubtful; see the notes after them."], "energies_eV": {"barrier for hopping, in the easiest direction": {"r²SCAN+rVV10": 0.945, "rev-vdW-DF2": 1.049}, "barrier for hopping, in any other direction": {"r²SCAN+rVV10": 1.599, "rev-vdW-DF2": 1.596}, "adsorption energy": {"r²SCAN+rVV10": -3.631, "rev-vdW-DF2": -4.458, "RPBE": -3.391}, "adsorption energy in the rearranged structure": {"r²SCAN+rVV10": -3.88}}, "not_found": ["The barrier for hopping in the easiest direction isn't given in RPBE, as RPBE's lowest route misses r²SCAN+rVV10's saddle, though it converged that at 0.99 eV. That route's top lies 1.19 eV above the site.", "RPBE has no barrier for hopping in any other direction, as the paths that were tried lead down into a rearranged structure."], "agreement_between_methods": ["The barrier for hopping spans 0.104 eV among these 2 methods, or 10% of their mean size.", "The adsorption energy spans 1.067 eV among these 3 methods, or 28% of their mean size.", "They agree on the sign of each energy that more than one of them gives."], "routes_in_r²SCAN+rVV10": {"barrier for hopping, in the easiest direction": "On the corrected potential the route has 4 moves, of 1.5, 1.2, 2.7 and 1.5 Å, and advances by (-0.9, 2.6) Å.", "barrier for hopping, in any other direction": "On the corrected potential the route has 3 moves, of 3.1, 1.2 and 1.5 Å, and advances by (-5.5, 0.0) Å."}, "sites_and_saddles_in_r²SCAN+rVV10": {"lowest site": {"nearest_neighbours_A": "1 O at 2.13, 1 W at 2.46, 1 W at 2.48, 1 W at 2.78, 1 W at 2.85", "height_over_the_clean_slab's_outermost_atom_A": 0.7, "most_displaced_atom_of_the_slab": "O, by 0.23 Å", "adatom's_Bader_charge_e": 0.35, "adatom's_Hirshfeld_moment_muB": 0.0, "change_in_the_work_function_eV": -0.74, "atoms_around_the_adatom_A": "Mo 0.00 0.00 0.00; O -2.02 -0.42 -0.53; W -0.76 -1.41 -1.87; W 0.97 1.34 -1.85; W -1.69 1.24 -1.83; W 1.86 -1.23 -1.77; O 2.47 2.18 -0.67; O -1.28 -3.09 -0.71; O 3.38 -0.40 -0.64; O -3.07 2.18 -0.67; W 0.14 -0.03 -4.08"}, "saddle of the hop in the easiest direction": {"energy_over_the_lowest_site_eV": 0.945, "nearest_neighbours_A": "1 O at 2.05, 1 O at 2.12, 1 W at 2.42, 1 W at 2.72", "height_over_the_clean_slab's_outermost_atom_A": 0.85, "most_displaced_atom_of_the_slab": "O, by 0.58 Å", "adatom's_Bader_charge_e": 0.75, "adatom's_Hirshfeld_moment_muB": 1.75, "cell's_moment_muB": 1.92, "change_in_the_work_function_eV": -0.56, "adatom's_rough_share_of_the_motion_along_the_path": 0.42, "atoms_around_the_adatom_A": "Mo 0.00 0.00 0.00; O 1.69 -0.95 -0.67; O 1.14 1.72 -0.51; W -0.82 0.77 -2.14; W 0.13 -1.82 -2.02; W 2.12 0.74 -1.99; W -2.48 -1.92 -1.97; W 1.20 3.26 -1.96; W -3.41 0.67 -2.00; W 3.00 -1.88 -1.97; O -3.91 -0.99 -0.84"}, "saddle of the hop in another direction": {"energy_over_the_lowest_site_eV": 1.599, "nearest_neighbours_A": "1 O at 1.93, 1 O at 2.32, 1 W at 2.45, 1 W at 2.77", "height_over_the_clean_slab's_outermost_atom_A": 0.92, "most_displaced_atom_of_the_slab": "O, by 0.87 Å", "adatom's_Bader_charge_e": 0.83, "adatom's_Hirshfeld_moment_muB": 2.24, "cell's_moment_muB": 2.51, "change_in_the_work_function_eV": -0.61, "adatom's_rough_share_of_the_motion_along_the_path": 0.82, "atoms_around_the_adatom_A": "Mo 0.00 0.00 0.00; O -1.02 -1.58 -0.44; O -1.51 1.55 -0.83; W -0.16 0.86 -2.28; W 0.59 -1.89 -1.94; W 2.42 0.79 -2.08; W -2.16 -1.77 -2.08; W -2.99 0.80 -2.11; O 0.23 -3.64 -0.91; W -1.12 3.34 -2.07"}, "other site 1": {"energy_over_the_lowest_site_eV": 0.102, "nearest_neighbours_A": "1 O at 1.92, 1 O at 1.93, 1 W at 2.47, 1 W at 2.50, 1 W at 2.92", "height_over_the_clean_slab's_outermost_atom_A": 0.71, "most_displaced_atom_of_the_slab": "O, by 1.15 Å, with its neighbours 1 Mo at 1.93, 1 W at 2.11, 1 W at 2.14 Å", "adatom's_Bader_charge_e": 0.87, "adatom's_Hirshfeld_moment_muB": 0.0, "change_in_the_work_function_eV": -0.5, "atoms_around_the_adatom_A": "Mo 0.00 0.00 0.00; O 0.54 -1.83 -0.22; O 0.92 1.68 -0.23; W -1.49 0.37 -1.94; W 1.46 0.53 -1.95; W -0.60 -2.16 -1.87; W 0.47 2.97 -1.84; W 2.19 -2.20 -1.73; O -0.93 3.89 -0.70; W 0.42 -0.90 -4.06"}, "rearranged structure": {"energy_over_the_lowest_site_eV": -0.249, "nearest_neighbours_A": "1 O at 1.81, 1 O at 2.08, 1 W at 2.49, 1 W at 2.58, 1 W at 2.82", "height_over_the_clean_slab's_outermost_atom_A": 0.74, "most_displaced_atom_of_the_slab": "O, by 1.61 Å, with its neighbours 1 Mo at 1.81, 1 W at 2.05 Å", "adatom's_Bader_charge_e": 0.84, "adatom's_Hirshfeld_moment_muB": 0.0, "change_in_the_work_function_eV": -0.4, "atoms_around_the_adatom_A": "Mo 0.00 0.00 0.00; O 1.49 -0.98 0.32; O -0.50 1.94 -0.57; W 0.91 1.19 -2.00; W -1.06 -1.34 -1.92; W 1.78 -1.44 -1.66; W -1.95 1.21 -1.93; O 1.27 -3.26 -0.70; W -0.06 -0.14 -4.12; W -0.05 3.71 -1.89"}}, "in_the_other_searches": {"rev-vdW-DF2": {"lowest site": {"nearest_neighbours_A": "1 O at 2.12, 1 W at 2.47, 1 W at 2.49, 1 W at 2.80, 1 W at 2.86", "size_of_the_adatom's_moment_muB": 0.0}, "saddle of the easiest hop": {"nearest_neighbours_A": "1 O at 2.06, 1 O at 2.23, 1 W at 2.36, 1 W at 2.59", "size_of_the_adatom's_moment_muB": 0.59}}, "RPBE": {"lowest site": {"nearest_neighbours_A": "1 O at 2.12, 1 W at 2.49, 1 W at 2.50, 1 W at 2.83, 1 W at 2.86", "size_of_the_adatom's_moment_muB": 0.0}, "saddle of the easiest hop": {"nearest_neighbours_A": "1 W at 2.38, 1 W at 2.46", "size_of_the_adatom's_moment_muB": 1.02}}}, "clean_surface": {"work_function_eV": {"r²SCAN+rVV10": 5.13, "rev-vdW-DF2": 5.33, "RPBE": 5.0}, "top_layer's_d_band_centre_from_the_Fermi_level_eV": {"r²SCAN+rVV10": {"W": -0.15}}}, "free_atom": {"moment_muB": {"r²SCAN+rVV10": 6.0, "rev-vdW-DF2": 6.0, "RPBE": 6.0}}, "notes_on_the_results": {"doubts": ["The search met a structure in which the atom has gone beneath the surface, or displaced or reacted with its atoms, and which is 0.25 eV lower in r²SCAN+rVV10, 0.29 eV lower in rev-vdW-DF2 and 0.19 eV lower in RPBE. So any barriers are those of a metastable adatom, and the barrier to that structure, which wasn't calculated, may be lower.", "In rev-vdW-DF2 and RPBE a path between sites that is lower than the hop leads down into a rearranged structure, on the corrected potential. It wasn't counted as a hop, so the atom may well sink or react before it hops, and no rates are given."]}, "run_times": ["r²SCAN+rVV10 relaxation of a clean slab (72 atoms): 1,171 s on 16 vCPUs (AMD EPYC).", "search for sites and paths on the learned potential PET-MAD-S v1.6.0 (73 atoms): 424 s on 8 vCPUs (Intel Xeon).", "r²SCAN+rVV10 single points that steer the search in the DFT code, 13 runs (73 atoms): 212 to 760 s each on 16 vCPUs (AMD EPYC, Intel Xeon).", "search for sites and paths on the learned potential PET-OMAD-S v1.0.0, corrected to the DFT points so far, 12 runs (73 atoms): 125 to 1,015 s each on 8 vCPUs (AMD EPYC, Intel Xeon).", "r²SCAN+rVV10 points that settle a minimum, and its search for lower states, in the DFT code, 3 runs (73 atoms): 873 to 1,355 s each on 16 vCPUs (AMD EPYC, Intel Xeon).", "r²SCAN+rVV10 points that settle a saddle, and its search for lower states, in the DFT code, 3 runs (73 atoms): 1,142 to 1,730 s each on 16 vCPUs (AMD EPYC, Intel Xeon).", "r²SCAN+rVV10 single point of a clean slab, with the search for lower states, in the DFT code (72 atoms): 992 s on 16 vCPUs (AMD EPYC).", "r²SCAN+rVV10 states of a free atom in the DFT code (1 atoms): 34 s on 8 vCPUs (AMD EPYC).", "r²SCAN+rVV10 single points for the adatom's vibrations in the DFT code, 2 runs (73 atoms): 436 to 1,132 s each on 16 vCPUs (AMD EPYC, Intel Xeon).", "rev-vdW-DF2 relaxation of a clean slab, 2 runs (72 atoms): 103 to 569 s each on 16 vCPUs (AMD EPYC, Intel Xeon).", "rev-vdW-DF2 single point of a clean slab, with the search for lower states, in the DFT code (72 atoms): 304 s on 16 vCPUs (AMD EPYC).", "rev-vdW-DF2 states of a free atom in the DFT code (1 atoms): 24 s on 8 vCPUs (AMD EPYC).", "rev-vdW-DF2 points that settle a minimum, and its search for lower states, in the DFT code, 4 runs (73 atoms): 322 to 712 s each on 16 vCPUs (AMD EPYC, Intel Xeon).", "rev-vdW-DF2 points that settle a saddle, and its search for lower states, in the DFT code, 10 runs (73 atoms): 383 to 1,367 s each on 16 vCPUs (AMD EPYC, Intel Xeon).", "rev-vdW-DF2 single points that steer the search in the DFT code, 9 runs (73 atoms): 101 to 550 s each on 16 vCPUs (AMD EPYC, Intel Xeon).", "search for sites and paths on the learned potential PET-OMAD-S v1.0.0, corrected to the DFT points so far, 2 runs (73 atoms): 181 to 296 s each on 16 vCPUs (AMD EPYC, Intel Xeon).", "RPBE relaxation of a clean slab, 2 runs (72 atoms): 90 to 520 s each on 16 vCPUs (AMD EPYC, Intel Xeon).", "RPBE single point of a clean slab, with the search for lower states, in the DFT code (72 atoms): 565 s on 16 vCPUs (AMD EPYC).", "RPBE states of a free atom in the DFT code (1 atoms): 12 s on 8 vCPUs (AMD EPYC).", "RPBE points that settle a minimum, and its search for lower states, in the DFT code, 4 runs (73 atoms): 644 to 1,377 s each on 16 vCPUs (AMD EPYC, Intel Xeon).", "RPBE points that settle a saddle, and its search for lower states, in the DFT code, 8 runs (73 atoms): 250 to 1,357 s each on 16 vCPUs (AMD EPYC, Intel Xeon).", "RPBE single points that steer the search in the DFT code, 7 runs (73 atoms): 167 to 991 s each on 16 vCPUs (AMD EPYC, Intel Xeon)."]}